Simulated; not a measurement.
{"formula": "MgTi4(PO4)6", "space_group": "R-3", "property": "orbital make-up of the electronic states", "method": {"name": "r²SCAN, with Löwdin's projections of the states", "program": "our DFT code", "known_error": "In our tests on 61 crystals, our DFT code and VASP agreed within 0.05 eV on a centre and 1 point on a share nine times in ten, but another choice of orbitals often changes a share by 10 to 60% of itself, and typically moves a centre by 0.1 eV, or by 0.3 for an early metal's d and 0.7 for a metal's p."}, "notes": ["Our DFT code projects the states on free atoms' orbitals, made orthogonal by Löwdin's method, and our own script averages over energy, so counts and shares are approximate.", "A shell's centre is the mean energy of the middle 80% of its filled states, over all its element's atoms, and its marks are the means around their 10% and 90% points. Its count includes its share of the bonds, so a formally empty shell has one too.", "What a shell has below the lowest energy that is counted, as in the 2s bands of N, O and F, is left out, so its count can be short.", "Energies are from the valence-band top, and states are counted down to −12 eV. A shell may have gaps between its marks, so its centre is a mean and needn't be a level. Weight in a distant band can pull a mark far out, and the centre too.", "The shares of the highest filled and the lowest empty state are means over any states that are degenerate with them. Those within 0.3 eV can differ, since a flatter band nearby can outweigh that state.", "The rest of the states lies in shells that aren't named, such as most elements' outer s, or in no orbital, as between the atoms. Most metals' empty p shells aren't projected on, so their neighbours' counts and shares take in part of that weight.", "The remaining notes are on the crystal's structure and ground state.", "In a wide-gap oxide of Ti, V, Nb, Ta, Mo or W, the gap in r²SCAN is typically 0 to 15% below the measured edge of absorption, by our tests."], "structure": {"cell": {"a": 8.577, "c": 20.561}, "sites": [["Mg", "3a", 0, 0, 0], ["Ti", "6c", 0, 0, 0.146], ["Ti", "6c", 0, 0, 0.3687], ["P", "18f", 0.008, 0.2925, 0.7461], ["O", "18f", 0.0124, 0.1922, 0.8081], ["O", "18f", 0.0091, 0.1904, 0.6865], ["O", "18f", 0.0218, 0.1964, 0.4191], ["O", "18f", 0.0276, 0.8433, 0.9241]], "relaxed_in": "r²SCAN", "starting_structure": "a calculated one from the Materials Project"}, "values": {"filled_shells": {"Ti 3d": {"electrons_per_atom": 1.9, "centre_eV": -4.03, "lower_mark_eV": -7.2, "upper_mark_eV": -1.4}, "P 3p": {"electrons_per_atom": 1.0, "centre_eV": -5.32, "lower_mark_eV": -6.5, "upper_mark_eV": -2.5}, "O 2p": {"electrons_per_atom": 5.0, "centre_eV": -3.05, "lower_mark_eV": -6.6, "upper_mark_eV": -0.6}}, "shares_within_0.3_eV_of_the_valence_band_top_percent": {"O 2p": 98, "Ti 3d": 1, "the rest": 1}, "shares_within_0.3_eV_of_the_conduction_band_bottom_percent": {"Ti 3d": 82, "O 2p": 12, "P 3p": 2, "the rest": 4}, "shares_of_the_highest_filled_state_percent": {"O 2p": 99, "the rest": 1}, "shares_of_the_lowest_empty_state_percent": {"Ti 3d": 83, "O 2p": 11, "P 3p": 1, "the rest": 5}}, "ground_state": {"method": "r²SCAN", "program": "our DFT code", "energy_above_hull_meV_per_atom": 0, "magnetic_order": "none"}, "run_times": {"this_property": ["Our DFT code, r²SCAN single point with density of states (35 atoms, 4×4×4 k-mesh, 8×8×8 k-mesh for the density of states): 47 s on 16 vCPUs (AMD EPYC)."]}}